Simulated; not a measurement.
{"material": "amorphous SiO₂/largely crystalline HfO₂ with an oxide layer of 75% Ba and 25% Nb", "family": "dipole layers between amorphous silica and largely crystalline hafnia", "design": {"dopant": "Nb", "codopant": "Ba", "share": 75}, "added_cations_1e14_per_cm2": {"Ba": 5.44, "Nb": 1.81}, "method": "Learned potentials made this structure. NEP89 quenched the two films, and PET-MAD relaxed them, and then, with every mass set to 25 u, melted the middle of the stack at 5000 K, held it at 3200 K for 4.5 ps, cooled it to 1400 K in 9 ps and then to 100 K, and relaxed it. r²SCAN at 500 eV (PAW, Γ point, dipole correction) then relaxed it for up to 12 steps, towards 0.12 eV/Å. Atoms tagged 0 stayed where the potentials put them, and those tagged 2 moved as one body. The undoped stacks' and crystalline oxides' values were calculated beforehand in the DFT code, with the same PAW files. A threshold shift is the vacuum step of a blank, which is the same stack with a layer of HfO₂, less this stack's.", "check_against_measurements": "This method missed its check: for six elements, differences between mean shifts were 0.32 V off, where 0.25 was allowed and predicting no change gives 0.44. That supports a large change's direction, and not its size. The other quantities are unchecked. No measured shift was compared for Ba. No measured shift was compared for Nb.", "limits": "There is no silicon channel, gate metal or fixed charge, and the layer was put at the interface by hand. The potentials have no explicit long-range electrostatics. PET-MAD's energies favour large dipoles more than r²SCAN's do, so it probably exaggerates differences between layers. The slab's free faces can set its gap. The melt's height is fixed by an assumed volume for each oxide, which the added thickness mostly repeats.", "note": "This is one small glass. Its step scatters from glass to glass by 0.6 to 1.2 V, depending on the layer, so only the mean of many is a prediction. A state's shares are as the DFT code divides it among the atoms, and another division would give other shares.", "zero_of_the_shifts": "The blank only adds HfO₂ to HfO₂, which should shift nothing, yet its vacuum step lies 0.26 ± 0.05 V from that of the stack with no layer, for an unknown cause. So the zero of these shifts is unsure by about that much, and those from the blank were mostly more negative than the measured ones.", "threshold_shift_of_all_cells_V": {"mean": -1.18, "standard_error": 0.075, "cells": 127, "mean_from_the_stack_with_no_layer": -0.92}, "r2SCAN": {"vacuum_step_hafnia_less_silica_eV": -0.249, "slab_gap_eV": 3.664, "highest_filled_state_shares": {"O": 0.94, "Si": 0.05, "Hf": 0.0, "Ba": 0.02, "Nb": 0.0}, "lowest_empty_state_shares": {"O": 0.31, "Si": 0.01, "Hf": 0.07, "Ba": 0.01, "Nb": 0.6}, "threshold_shift_V": -1.377, "largest_force_left_eV_per_angstrom": 0.166, "dopants": {"Ba": {"effective_coordination_number": 6.05, "oxygen_bond_angstrom": 2.7, "share_of_its_oxygens_on_Si": 0.5, "share_of_its_oxygens_on_Hf": 0.56}, "Nb": {"effective_coordination_number": 4.46, "oxygen_bond_angstrom": 1.928, "share_of_its_oxygens_on_Si": 0.2, "share_of_its_oxygens_on_Hf": 0.6}}, "Si_O_Si_bridges": 42, "oxygens_on_one_Si": 12, "O_O_bonds": 0}, "structure_from_the_learned_potentials": {"cell_angstrom": [10.5, 10.5, 30.0], "elements": "O Si O O O O O O O O O O O Si Si Si O O Si Si O O O O Si Si O Si Si O Si O Si O O O O Si O Si Si O O O Si O O O O O Si O O O O O O O Si O Si O Si O O Si Si Si Si O O O O Hf O O O Hf O O O Hf O O Hf O O Hf Hf O O Hf O O O O Hf O O O O Hf Hf O Hf O Hf Hf O Hf O O O Hf O O Hf O O Hf O O O Hf Hf O Hf O O O O Hf Hf O O Hf O O O O O Hf O O O O O O O Ba O Nb O O Ba O Ba Ba Ba Ba O O Nb", "tags": "1001100011101111001100100000111001101100011111010110100111100001110011001211212221112211222111111221212222212112122211212211211122122112211122211111111111111111111", "positions_angstrom": [[7.841, 8.124, 16.948], [8.002, 7.991, 6.26], [7.133, 3.147, 7.631], [8.022, 6.517, 9.733], [0.901, 9.504, 11.773], [8.863, 3.274, 5.723], [6.727, 7.056, 5.874], [1.797, 2.548, 8.71], [3.701, 4.597, 11.615], [5.756, 3.134, 11.862], [1.529, 8.355, 9.461], [3.029, 1.208, 6.796], [7.849, 5.316, 17.89], [3.267, 9.946, 14.623], [6.983, 2.144, 11.618], [0.935, 5.797, 12.465], [7.755, 9.486, 5.598], [6.931, 1.698, 5.374], [5.221, 4.726, 11.956], [0.793, 8.843, 13.268], [6.109, 5.636, 8.006], [7.339, 0.576, 7.735], [8.379, 2.754, 12.178], [2.779, 5.827, 8.612], [5.842, 5.8, 6.419], [6.678, 1.872, 8.502], [9.803, 2.257, 8.179], [6.895, 0.259, 6.176], [4.644, 8.845, 9.667], [0.196, 2.27, 13.453], [9.972, 3.058, 12.242], [10.271, 7.116, 8.391], [10.006, 3.238, 6.86], [3.693, 7.669, 10.261], [0.19, 2.577, 10.814], [5.298, 10.439, 6.178], [5.99, 5.573, 10.739], [5.635, 9.93, 12.395], [10.113, 4.796, 7.306], [2.876, 5.554, 7.012], [8.895, 7.682, 9.05], [6.61, 0.767, 12.395], [6.524, 8.736, 12.929], [4.965, 9.861, 10.902], [0.496, 9.342, 10.214], [6.823, 2.239, 17.842], [8.03, 8.326, 7.845], [0.299, 7.26, 13.06], [1.516, 6.285, 6.427], [3.698, 9.397, 16.08], [5.651, 1.185, 17.561], [4.183, 9.732, 8.344], [7.158, 1.905, 10.022], [0.881, 2.665, 6.211], [4.234, 6.1, 6.288], [9.46, 8.737, 10.15], [10.364, 9.807, 14.176], [10.144, 4.722, 12.242], [2.326, 6.934, 9.797], [3.01, 3.944, 6.819], [10.464, 6.344, 6.968], [6.355, 4.455, 5.604], [4.367, 0.51, 7.382], [1.482, 6.199, 10.969], [0.52, 0.309, 9.52], [6.402, 6.377, 9.419], [2.219, 2.569, 7.13], [7.271, 3.165, 6.018], [0.412, 1.918, 9.336], [5.938, 7.932, 9.32], [9.401, 7.14, 5.961], [5.075, 1.674, 8.284], [1.913, 2.114, 18.755], [9.131, 10.181, 24.198], [3.911, 7.52, 20.998], [0.173, 7.658, 16.818], [5.631, 8.718, 22.804], [9.084, 6.246, 20.534], [2.131, 0.941, 22.618], [2.132, 3.466, 22.806], [7.382, 0.975, 24.574], [7.452, 8.495, 18.868], [2.5, 0.885, 14.872], [4.4, 6.732, 16.629], [7.38, 7.599, 23.094], [3.879, 6.226, 24.565], [0.18, 10.191, 19.818], [3.684, 3.5, 19.34], [2.131, 10.183, 24.199], [3.882, 9.033, 24.625], [9.129, 0.935, 22.615], [2.929, 1.729, 16.874], [7.552, 2.292, 20.861], [3.433, 3.595, 17.141], [3.58, 2.096, 20.896], [7.356, 7.509, 20.879], [7.623, 3.624, 19.23], [3.881, 0.975, 24.569], [2.131, 8.716, 22.807], [2.656, 9.922, 19.087], [5.632, 6.192, 22.613], [2.308, 6.365, 20.426], [3.881, 2.35, 23.098], [9.131, 3.461, 22.809], [5.631, 4.935, 24.194], [7.378, 3.785, 24.624], [3.88, 7.602, 23.096], [0.35, 3.55, 18.4], [7.38, 9.033, 24.621], [4.126, 8.237, 17.707], [5.933, 10.046, 17.818], [0.382, 3.782, 24.624], [7.36, 5.026, 20.726], [5.632, 10.184, 24.198], [9.133, 8.712, 22.806], [0.378, 6.223, 24.574], [9.111, 1.044, 20.394], [3.858, 5.004, 20.755], [9.134, 6.185, 22.613], [1.9, 0.884, 20.372], [2.125, 6.19, 22.615], [3.882, 3.785, 24.624], [1.896, 4.671, 19.284], [0.853, 9.0, 18.28], [0.38, 7.596, 23.099], [5.608, 7.584, 19.001], [5.622, 6.02, 20.472], [2.376, 7.466, 18.555], [0.382, 9.032, 24.626], [7.38, 6.226, 24.566], [7.793, 10.143, 19.855], [2.131, 4.934, 24.197], [7.38, 2.348, 23.1], [0.47, 7.081, 20.965], [8.489, 6.116, 15.23], [0.381, 2.347, 23.098], [5.631, 3.467, 22.804], [0.988, 2.487, 16.357], [5.557, 4.334, 19.082], [0.376, 2.057, 21.001], [5.634, 0.941, 22.617], [9.131, 4.933, 24.198], [0.379, 0.973, 24.57], [9.282, 7.582, 18.993], [0.813, 10.395, 16.847], [4.952, 1.402, 16.104], [1.86, 5.108, 13.529], [2.283, 8.822, 13.939], [9.64, 4.533, 19.73], [7.899, 6.577, 12.733], [5.79, 5.248, 13.366], [9.098, 6.483, 16.891], [10.411, 4.976, 17.109], [8.975, 1.27, 15.637], [5.948, 4.716, 16.082], [4.451, 10.263, 13.515], [2.809, 2.637, 12.588], [5.15, 10.234, 20.517], [7.252, 9.914, 15.228], [2.041, 5.853, 15.928], [4.376, 1.544, 18.531], [9.296, 2.256, 18.766], [0.177, 1.044, 15.318]]}, "structure_after_r2SCAN": {"cell_angstrom": [10.5, 10.5, 30.0], "elements": "O Si O O O O O O O O O O O Si Si Si O O Si Si O O O O Si Si O Si Si O Si O Si O O O O Si O Si Si O O O Si O O O O O Si O O O O O O O Si O Si O Si O O Si Si Si Si O O O O Hf O O O Hf O O O Hf O O Hf O O Hf Hf O O Hf O O O O Hf O O O O Hf Hf O Hf O Hf Hf O Hf O O O Hf O O Hf O O Hf O O O Hf Hf O Hf O O O O Hf Hf O O Hf O O O O O Hf O O O O O O O Ba O Nb O O Ba O Ba Ba Ba Ba O O Nb", "tags": "1001100011101111001100100000111001101100011111010110100111100001110011001211212221112211222111111221212222212112122211212211211122122112211122211111111111111111111", "positions_angstrom": [[8.073, 8.321, 16.405], [8.002, 7.991, 6.26], [7.133, 3.147, 7.631], [8.025, 6.523, 9.723], [1.011, 9.462, 11.677], [8.863, 3.274, 5.723], [6.727, 7.056, 5.874], [1.797, 2.548, 8.71], [3.655, 4.652, 11.389], [5.666, 3.137, 11.786], [1.567, 8.39, 9.325], [3.029, 1.208, 6.796], [8.055, 6.062, 17.991], [3.274, 10.058, 14.414], [6.946, 2.206, 11.585], [0.885, 5.846, 12.364], [7.755, 9.486, 5.598], [6.931, 1.698, 5.374], [5.146, 4.741, 11.845], [0.796, 8.876, 13.196], [6.109, 5.636, 8.006], [7.339, 0.576, 7.735], [8.308, 2.885, 12.146], [2.779, 5.827, 8.612], [5.842, 5.8, 6.419], [6.678, 1.872, 8.502], [9.803, 2.257, 8.179], [6.895, 0.259, 6.176], [4.643, 8.847, 9.64], [0.204, 2.375, 13.289], [9.911, 3.168, 12.151], [10.271, 7.116, 8.391], [10.006, 3.238, 6.86], [3.682, 7.7, 10.269], [0.109, 2.65, 10.73], [5.298, 10.439, 6.178], [6.014, 5.539, 10.679], [5.669, 9.95, 12.246], [10.113, 4.796, 7.306], [2.876, 5.554, 7.012], [8.895, 7.682, 9.05], [6.637, 0.797, 12.314], [6.582, 8.741, 12.664], [4.987, 9.948, 10.771], [0.541, 9.339, 10.145], [6.987, 2.605, 17.33], [8.03, 8.326, 7.845], [0.294, 7.295, 13.014], [1.516, 6.285, 6.427], [3.695, 9.818, 15.95], [5.907, 1.455, 17.037], [4.183, 9.732, 8.344], [7.181, 1.948, 10.002], [0.881, 2.665, 6.211], [4.234, 6.1, 6.288], [9.493, 8.753, 10.116], [10.327, 9.907, 13.963], [10.067, 4.821, 12.119], [2.33, 6.968, 9.754], [3.01, 3.944, 6.819], [10.464, 6.344, 6.968], [6.355, 4.455, 5.604], [4.367, 0.51, 7.382], [1.399, 6.28, 10.872], [0.548, 0.331, 9.505], [6.409, 6.383, 9.401], [2.219, 2.569, 7.13], [7.271, 3.165, 6.018], [0.402, 1.926, 9.317], [5.925, 7.924, 9.292], [9.401, 7.14, 5.961], [5.075, 1.674, 8.284], [2.161, 2.23, 18.301], [9.278, 10.381, 23.667], [4.042, 7.686, 20.459], [0.353, 7.744, 16.283], [5.778, 8.918, 22.274], [9.198, 6.433, 19.954], [2.278, 1.14, 22.087], [2.278, 3.666, 22.275], [7.528, 1.175, 24.043], [7.618, 8.656, 18.294], [2.52, 1.018, 14.492], [4.402, 7.041, 16.177], [7.527, 7.799, 22.563], [4.026, 6.425, 24.034], [0.37, 10.348, 19.481], [3.876, 3.665, 18.891], [2.278, 10.383, 23.668], [4.029, 9.233, 24.094], [9.276, 1.135, 22.084], [3.159, 1.9, 16.437], [7.647, 2.401, 20.364], [3.632, 3.785, 16.705], [3.787, 2.266, 20.407], [7.514, 7.686, 20.338], [7.79, 3.773, 18.914], [4.028, 1.175, 24.038], [2.278, 8.916, 22.276], [2.834, 10.007, 18.723], [5.778, 6.392, 22.082], [2.45, 6.484, 19.967], [4.028, 2.55, 22.568], [9.278, 3.661, 22.278], [5.778, 5.134, 23.664], [7.525, 3.985, 24.093], [4.026, 7.801, 22.565], [0.497, 3.603, 18.088], [7.527, 9.233, 24.09], [4.135, 8.431, 17.401], [6.302, 10.358, 17.283], [0.529, 3.982, 24.093], [7.486, 5.163, 20.394], [5.779, 10.384, 23.667], [9.279, 8.912, 22.275], [0.525, 6.423, 24.043], [9.295, 1.141, 19.921], [4.053, 5.176, 20.264], [9.281, 6.385, 22.082], [2.08, 1.01, 19.917], [2.272, 6.389, 22.084], [4.028, 3.984, 24.093], [2.057, 4.78, 18.845], [0.889, 9.034, 17.95], [0.527, 7.796, 22.568], [5.74, 7.848, 18.496], [5.818, 6.221, 19.961], [2.411, 7.551, 18.112], [0.528, 9.232, 24.095], [7.527, 6.426, 24.035], [8.004, 10.26, 19.363], [2.277, 5.133, 23.666], [7.527, 2.548, 22.569], [0.602, 7.235, 20.428], [8.477, 6.01, 15.037], [0.528, 2.547, 22.567], [5.778, 3.667, 22.273], [1.144, 2.632, 16.054], [5.759, 4.561, 18.602], [0.558, 2.282, 20.438], [5.78, 1.141, 22.086], [9.278, 5.132, 23.667], [0.526, 1.173, 24.039], [9.604, 7.994, 18.506], [0.744, 10.482, 16.567], [5.15, 1.671, 15.603], [1.847, 5.065, 13.319], [2.28, 8.871, 13.887], [9.754, 4.61, 19.378], [7.861, 6.56, 12.636], [5.679, 5.291, 13.246], [9.296, 6.66, 16.527], [10.422, 5.071, 16.853], [9.05, 1.5, 15.389], [6.009, 4.921, 15.833], [4.48, 10.223, 13.334], [2.725, 2.626, 12.243], [5.411, 10.486, 19.98], [7.482, 10.114, 14.812], [2.18, 5.875, 15.674], [4.617, 1.716, 18.036], [9.401, 2.36, 18.322], [0.241, 1.182, 15.115]]}, "run_times": ["melt and quench of 2 cells with the learned potential PET-MAD, 64 runs (163 atoms): 2,901 to 10,385 s each on 4 vCPUs (AMD EPYC, Intel Xeon).", "r²SCAN relaxation, 127 runs (163 atoms): 127 to 1,508 s each on 16 vCPUs (AMD EPYC, Intel Xeon).", "HSE06 single point, 4 runs (163 atoms): 476 to 915 s each on 16 vCPUs (AMD EPYC, Intel Xeon)."]}